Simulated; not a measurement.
{"material": "amorphous Al₇₆B₁₅Si₉ oxide", "family": "silicate glasses and oxynitrides", "design": {"base": "Al", "second": "Si", "second_percent": 9, "third": "B", "third_percent": 15, "fourth": null, "fourth_percent": 0, "nitrogen": 0}, "nominal_atomic_percent": {"Al": 29.86, "B": 5.89, "O": 60.71, "Si": 3.54}, "method": "One cell of this glass, which learned potentials quenched from the melt and DFT then relaxed. One cell's values scatter about the glass's. Springs kept the hot anions from pairing. So fast a quench leaves more disorder than a real glass has, and the composition may really crystallise or unmix. VASP then calculated the cells in r²SCAN+rVV10 at one k-point, without spin. A cell counts as relaxed if no force is over 0.15 eV/Å. A learned potential proposes how the ions follow a strain or a field, and directions in which it slides are pinned. That can leave one cell's modulus a fifth too high. The moduli are Voigt's averages, an upper bound. Neighbours are counted within 1.32 times the cation's usual distance to its three nearest anions, and their means are over the cations. The mean bond length averages each kind of bond's median. The formation energy is from the elements' crystals and molecules, whose runs had their own cutoff and k-meshes, with no correction. The electrons' responses are plain r²SCAN's. The spectrum is of independent electrons on a finer mesh, with the empty bands raised by HSE06's shift. Tauc's line is fitted where α is 30,000 to 200,000 per cm, and no gap is given where it ends well below the cells' lowest transitions. The index is at 633 nm, from ε∞ in a finite field, with that spectrum's dispersion.", "check_against_measurements": {"summary": "Against measurements on dense films and bulk glasses of oxides and oxynitrides, this method's mean error, and its root-mean-square error in a change, were: density 1% low and 5% (45 cases); Young's modulus 18% low and 21% (29 cases); index 1% high and 3% (34 cases); dielectric constant κ 3% low and 37% (76 cases); Tauc gap 13% low and 23% (31 cases, and 1 with no value). Over amorphous materials of all sorts, they were 1% high and 2% for 50 bond lengths, and 1% high and 13% for 53 coordination numbers. No formation energy or thermal conductivity was compared.", "properties": {"density": {"bar": "met", "least_change_taken_as_resolved": "12%"}, "Young's modulus": {"bar": "missed, with an error in a change of 21% (23% among films), against a bar of 11% and 64% for predicting no change", "least_change_taken_as_resolved": "26%"}, "refractive index": {"bar": "missed, with an error in a change of 4.1% among films, against a bar of 3.5% and 19% for predicting no change", "least_change_taken_as_resolved": "7%"}, "dielectric constant κ": {"bar": "missed, with an error in a change of 37% (45% among films), against a bar of 15% and 90% for predicting no change", "least_change_taken_as_resolved": "45%"}, "Tauc gap": {"bar": "missed, with an error in a change of 23%, against a bar of 9% and 39% for predicting no change", "least_change_taken_as_resolved": "26%"}, "mean bond length": {"bar": "missed, with an error in a change of 2.7% among films, against a bar of 2% and 22% for predicting no change", "least_change_taken_as_resolved": "4%"}, "mean coordination number": {"bar": "missed, with an error in a change of 13% (15% among films), against a bar of 10% and 69% for predicting no change", "least_change_taken_as_resolved": "17%"}}}, "atoms_in_the_cell": {"Al": 30, "B": 6, "O": 60, "Si": 3}, "density_g_per_cm3": 2.947, "youngs_modulus_gpa": 116.883, "mean_coordination": 4.282, "mean_bond_length_angstrom": 1.75, "formation_energy_ev_per_atom": -3.08, "bulk_modulus_gpa": 86.318, "shear_modulus_gpa": 45.861, "failures": [], "structure_from_the_learned_potential": {"cubic_cell_side_angstrom": 10.276, "positions_angstrom": {"Al": [[8.124, 4.821, 2.775], [3.209, 4.126, 2.348], [9.863, 2.464, 3.507], [8.878, 9.028, 7.769], [6.089, 8.269, 8.317], [8.163, 8.246, 3.285], [7.326, 0.958, 6.881], [1.216, 2.175, 6.009], [6.266, 0.409, 9.942], [5.302, 8.142, 0.928], [7.97, 6.808, 0.804], [2.803, 1.256, 3.231], [2.279, 4.749, 9.586], [4.289, 7.204, 6.38], [9.275, 4.71, 10.026], [2.289, 6.969, 0.903], [4.439, 2.889, 9.048], [9.712, 0.076, 4.909], [5.457, 4.688, 4.513], [1.926, 1.313, 9.235], [7.386, 6.762, 6.139], [0.321, 3.331, 8.215], [4.153, 2.09, 5.961], [9.896, 4.754, 5.372], [6.302, 9.194, 5.132], [2.675, 9.34, 4.96], [7.721, 4.097, 7.304], [6.788, 2.145, 4.365], [0.36, 7.593, 9.484], [0.81, 9.041, 2.4]], "B": [[6.235, 0.053, 2.494], [3.631, 9.248, 9.717], [0.0, 1.52, 0.971], [4.602, 2.101, 1.289], [1.308, 8.566, 6.753], [5.203, 5.48, 8.39]], "O": [[5.173, 2.993, 4.914], [6.63, 9.308, 3.37], [7.754, 8.097, 5.056], [10.189, 3.321, 6.34], [0.979, 9.43, 5.704], [0.832, 8.05, 0.948], [2.398, 7.244, 2.684], [3.792, 1.123, 1.775], [2.682, 5.206, 1.061], [3.599, 8.199, 0.361], [5.309, 1.881, 10.274], [7.061, 10.176, 8.31], [4.668, 2.01, 7.591], [7.9, 0.702, 0.323], [3.994, 5.295, 3.588], [8.078, 4.851, 1.011], [6.299, 0.626, 5.484], [9.742, 9.047, 3.625], [4.945, 9.44, 9.253], [9.271, 6.495, 9.862], [3.367, 0.757, 5.017], [10.172, 0.144, 1.471], [6.219, 1.327, 2.828], [2.658, 8.303, 6.683], [1.165, 5.51, 5.407], [8.042, 6.579, 2.718], [7.416, 2.635, 6.462], [4.262, 4.69, 9.02], [0.651, 1.412, 4.545], [8.868, 0.02, 6.513], [0.363, 1.541, 9.971], [1.817, 6.575, 9.474], [8.386, 8.543, 1.435], [9.467, 9.14, 9.448], [6.922, 4.003, 3.707], [6.543, 7.464, 10.169], [5.845, 9.813, 1.262], [4.948, 6.822, 8.122], [2.806, 2.771, 9.642], [5.895, 6.136, 5.444], [3.635, 5.579, 6.275], [2.214, 2.901, 3.093], [4.632, 3.38, 1.682], [2.591, 10.001, 9.392], [0.603, 4.129, 9.876], [8.859, 3.772, 8.578], [5.098, 7.228, 2.361], [2.652, 3.196, 5.847], [9.938, 2.497, 1.784], [8.463, 5.362, 6.191], [6.381, 4.922, 8.023], [8.54, 1.463, 4.173], [7.698, 7.699, 7.64], [0.323, 8.162, 7.625], [9.541, 4.213, 3.728], [2.121, 9.843, 3.248], [1.72, 4.502, 7.807], [3.911, 7.961, 4.611], [1.199, 1.713, 7.679], [5.468, 8.582, 6.551]], "Si": [[2.288, 4.782, 6.311], [3.843, 6.943, 3.306], [8.913, 9.794, 0.551]]}}, "structure_relaxed_by_dft": {"cubic_cell_side_angstrom": 10.263, "positions_angstrom": {"Al": [[8.117, 4.806, 2.763], [3.197, 4.127, 2.349], [9.845, 2.457, 3.504], [8.855, 9.023, 7.767], [6.084, 8.256, 8.307], [8.152, 8.233, 3.276], [7.311, 0.955, 6.862], [1.221, 2.165, 5.994], [6.26, 0.417, 9.92], [5.3, 8.128, 0.926], [7.959, 6.791, 0.805], [2.794, 1.256, 3.232], [2.279, 4.743, 9.573], [4.274, 7.204, 6.382], [9.258, 4.699, 10.013], [2.289, 6.963, 0.893], [4.436, 2.888, 9.049], [9.698, 0.065, 4.898], [5.453, 4.679, 4.499], [1.922, 1.309, 9.219], [7.375, 6.756, 6.129], [0.321, 3.332, 8.202], [4.156, 2.09, 5.962], [9.881, 4.759, 5.361], [6.281, 9.178, 5.115], [2.68, 9.335, 4.956], [7.703, 4.091, 7.289], [6.78, 2.144, 4.355], [0.36, 7.584, 9.467], [0.826, 9.013, 2.405]], "B": [[6.219, 0.061, 2.48], [3.626, 9.231, 9.689], [10.258, 1.526, 0.971], [4.616, 2.106, 1.312], [1.308, 8.542, 6.746], [5.188, 5.469, 8.386]], "O": [[5.165, 2.989, 4.907], [6.622, 9.304, 3.358], [7.736, 8.085, 5.041], [10.19, 3.325, 6.324], [0.982, 9.41, 5.695], [0.834, 8.042, 0.941], [2.385, 7.244, 2.683], [3.789, 1.127, 1.784], [2.677, 5.206, 1.063], [3.601, 8.183, 0.356], [5.314, 1.892, 0.009], [7.064, 10.159, 8.297], [4.674, 2.009, 7.592], [7.889, 0.703, 0.33], [3.98, 5.29, 3.592], [8.053, 4.842, 1.002], [6.277, 0.623, 5.471], [9.737, 9.018, 3.622], [4.941, 9.432, 9.226], [9.26, 6.485, 9.85], [3.358, 0.768, 5.02], [10.168, 0.143, 1.48], [6.199, 1.338, 2.812], [2.665, 8.289, 6.681], [1.165, 5.518, 5.401], [8.038, 6.564, 2.715], [7.413, 2.629, 6.44], [4.243, 4.687, 9.023], [0.648, 1.404, 4.538], [8.851, 0.014, 6.497], [0.364, 1.54, 9.957], [1.82, 6.571, 9.451], [8.371, 8.529, 1.434], [9.458, 9.13, 9.436], [6.915, 3.992, 3.697], [6.539, 7.455, 10.148], [5.832, 9.799, 1.247], [4.942, 6.814, 8.117], [2.801, 2.764, 9.638], [5.891, 6.119, 5.434], [3.634, 5.58, 6.275], [2.199, 2.898, 3.084], [4.632, 3.388, 1.705], [2.58, 9.981, 9.368], [0.601, 4.126, 9.865], [8.843, 3.762, 8.562], [5.089, 7.214, 2.356], [2.655, 3.193, 5.84], [9.897, 2.499, 1.78], [8.45, 5.357, 6.188], [6.361, 4.895, 8.019], [8.522, 1.45, 4.158], [7.688, 7.686, 7.63], [0.316, 8.139, 7.614], [9.528, 4.208, 3.724], [2.128, 9.83, 3.249], [1.719, 4.496, 7.799], [3.915, 7.961, 4.607], [1.2, 1.706, 7.664], [5.469, 8.566, 6.545]], "Si": [[2.288, 4.779, 6.303], [3.833, 6.935, 3.306], [8.908, 9.782, 0.559]]}}, "run_times": ["melt and quench on the learned potential PET-MAD-S 1.6 (with VASP's single points, to correct its pressure), 6 runs (99 to 102 atoms): 4,370 to 7,529 s each on 4 vCPUs (AMD EPYC).", "r²SCAN+rVV10 relaxation in VASP, 6 runs (99 to 102 atoms): 259 to 425 s each on 16 vCPUs (AMD EPYC, Intel Xeon).", "r²SCAN response to a field in VASP, 4 runs (99 to 102 atoms): 606 to 972 s each on 16 vCPUs (AMD EPYC, Intel Xeon).", "r²SCAN+rVV10 force constants in VASP, 4 runs (99 to 102 atoms): 427 to 769 s each on 16 vCPUs (AMD EPYC).", "r²SCAN+rVV10 elastic constants in VASP, 6 runs (99 to 102 atoms): 474 to 1,061 s each on 16 vCPUs (AMD EPYC, Intel Xeon).", "HSE06 levels in VASP, 4 runs (99 to 102 atoms): 95 to 175 s each on 16 vCPUs (AMD EPYC).", "r²SCAN optical spectrum in VASP, 4 runs (99 to 102 atoms): 353 to 660 s each on 16 vCPUs (AMD EPYC)."]}